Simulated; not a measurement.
{"material": "amorphous SiO₂/largely crystalline HfO₂ with an oxide layer of 75% Pr and 25% Zr", "family": "dipole layers between amorphous silica and largely crystalline hafnia", "design": {"dopant": "Zr", "codopant": "Pr", "share": 75}, "added_cations_1e14_per_cm2": {"Pr": 5.44, "Zr": 1.81}, "method": "Learned potentials made this structure. NEP89 quenched the two films, and PET-MAD relaxed them, and then, with every mass set to 25 u, melted the middle of the stack at 5000 K, held it at 3200 K for 4.5 ps, cooled it to 1400 K in 9 ps and then to 100 K, and relaxed it. r²SCAN in our DFT code at 500 eV (PAW, Γ point, dipole correction) then relaxed it for up to 12 steps, towards 0.12 eV/Å. Atoms tagged 0 stayed where the potentials put them, and those tagged 2 moved as one body. The undoped stacks' and crystalline oxides' values were calculated beforehand in our DFT code, with the same PAW files. A threshold shift is the vacuum step of a blank, which is the same stack with a layer of HfO₂, less this stack's. The learned potential is poor for open 4f shells, so it melted La in place of Pr, and only the DFT relaxation tells the two apart. There Pr is trivalent, with its 4f electrons held in the core, so their levels are left out of the gap.", "check_against_measurements": "This method missed its check: for six elements, differences between mean shifts were 0.32 V off, where 0.25 was allowed and predicting no change gives 0.44. That supports a large change's direction, and not its size. The other quantities are unchecked. No measured shift was compared for Pr. No measured shift was compared for Zr.", "limits": "There is no silicon channel, gate metal or fixed charge, and the layer was put at the interface by hand. The potentials have no explicit long-range electrostatics. PET-MAD's energies favour large dipoles more than r²SCAN's do, so it probably exaggerates differences between layers. The slab's free faces can set its gap. The melt's height is fixed by an assumed volume for each oxide, which the added thickness mostly repeats.", "note": "This is one small glass. Its step scatters from glass to glass by 0.6 to 1.2 V, depending on the layer, so only the mean of many is a prediction. A state's shares are as our DFT code divides it among the atoms, and another division would give other shares.", "caution": "Some of these results are doubtful; see the notes after them.", "zero_of_the_shifts": "The blank only adds HfO₂ to HfO₂, which should shift nothing, yet its vacuum step lies 0.26 ± 0.05 V from that of the stack with no layer, for an unknown cause. So the zero of these shifts is unsure by about that much, and those from the blank were mostly more negative than the measured ones.", "threshold_shift_of_all_cells_V": {"mean": -0.411, "standard_error": 0.062, "cells": 128, "mean_from_the_stack_with_no_layer": -0.146}, "r2SCAN": {"vacuum_step_hafnia_less_silica_eV": -0.437, "slab_gap_eV": 4.177, "highest_filled_state_shares": {"Si": 0.0, "O": 0.95, "Hf": 0.04, "Zr": 0.0, "Pr": 0.0}, "lowest_empty_state_shares": {"Si": 0.04, "O": 0.47, "Hf": 0.06, "Zr": 0.37, "Pr": 0.06}, "threshold_shift_V": -0.936, "largest_force_left_eV_per_angstrom": 0.109, "dopants": {"Pr": {"effective_coordination_number": 5.47, "oxygen_bond_angstrom": 2.397, "share_of_its_oxygens_on_Si": 0.5, "share_of_its_oxygens_on_Hf": 0.46}, "Zr": {"effective_coordination_number": 4.23, "oxygen_bond_angstrom": 2.033, "share_of_its_oxygens_on_Si": 0.3, "share_of_its_oxygens_on_Hf": 0.4}}, "Si_O_Si_bridges": 41, "oxygens_on_one_Si": 14, "O_O_bonds": 0}, "structure_from_the_learned_potentials": {"cell_angstrom": [10.5, 10.5, 29.0], "elements": "Si Si Si O Si O Si O O O O Si Si Si Si O O Si O Si Si O O Si O Si O O Si O O Si O Si O Si Si O Si Si Si O O O O O O O O Si O O O O Si O O O O O O O O O O O O O O O O O O Hf Hf O O O O O O O O O Hf O O O O O O O O Hf O O O Hf O Hf O O Hf O Hf Hf Hf O O O Hf O O Hf Hf O O Hf O O Hf Hf O O O Hf Hf O O Hf Hf O Hf O O O O Hf Hf O O Hf O O O Zr Pr Pr Pr O O Zr Pr Pr O O O O O Pr O O O O O", "tags": "101111000111011101011101101001101000010001110000010101001001000001010111211112112111222122212111221211221122222222112222112121111211212112121221111111111111111111111", "positions_angstrom": [[3.172, 5.546, 13.419], [4.583, 10.281, 5.974], [4.384, 5.976, 10.45], [9.302, 9.739, 11.806], [7.042, 6.832, 16.512], [8.243, 4.12, 9.936], [7.96, 3.932, 8.36], [3.571, 0.845, 5.216], [2.392, 4.998, 7.478], [9.448, 5.395, 14.13], [5.663, 6.776, 9.627], [9.328, 6.982, 14.532], [2.43, 1.911, 5.733], [2.374, 1.112, 10.958], [4.572, 2.896, 10.388], [3.032, 0.492, 9.616], [4.439, 0.126, 7.577], [0.082, 4.598, 13.228], [9.932, 1.533, 7.232], [8.635, 5.267, 11.015], [9.987, 10.315, 10.488], [3.902, 6.088, 12.025], [4.771, 2.489, 8.755], [0.586, 1.949, 14.978], [4.853, 4.466, 10.302], [3.667, 1.329, 8.379], [3.117, 6.426, 9.579], [2.744, 3.464, 5.305], [8.448, 7.494, 6.531], [6.382, 5.383, 16.384], [2.791, 0.438, 12.368], [3.612, 7.319, 6.261], [1.565, 5.22, 13.127], [7.721, 10.218, 5.792], [0.664, 5.128, 5.612], [2.115, 6.365, 8.31], [6.062, 6.389, 8.0], [10.478, 3.166, 14.023], [2.249, 4.91, 5.853], [8.604, 1.15, 8.086], [9.87, 1.815, 5.629], [3.734, 4.205, 14.12], [0.079, 8.946, 9.761], [9.021, 6.756, 10.26], [9.361, 3.34, 5.291], [0.924, 1.578, 5.164], [7.606, 2.42, 7.901], [9.434, 7.773, 7.809], [8.337, 8.736, 5.49], [10.059, 7.496, 9.238], [4.711, 6.505, 7.139], [5.396, 2.144, 11.514], [7.852, 10.403, 7.405], [0.386, 7.426, 14.395], [9.651, 4.77, 6.035], [9.295, 4.494, 7.607], [0.698, 6.403, 9.029], [6.132, 10.405, 5.447], [3.072, 6.178, 5.205], [7.503, 5.807, 11.983], [4.128, 8.732, 5.675], [7.008, 7.414, 7.225], [8.808, 6.131, 5.7], [6.715, 4.896, 7.989], [2.352, 7.602, 7.271], [2.156, 2.212, 15.15], [8.712, 0.802, 5.049], [0.071, 0.56, 14.331], [2.51, 1.845, 7.36], [8.986, 0.707, 9.581], [8.472, 8.116, 13.823], [9.952, 4.62, 11.742], [8.676, 1.714, 23.878], [0.59, 8.813, 18.6], [5.801, 8.685, 18.632], [6.122, 8.098, 16.122], [7.191, 10.076, 17.958], [8.645, 3.464, 21.923], [4.668, 6.943, 18.358], [4.472, 1.761, 20.12], [0.991, 8.7, 23.951], [0.318, 8.772, 16.564], [2.049, 8.723, 20.082], [9.813, 5.197, 20.289], [4.8, 5.202, 22.407], [8.679, 8.706, 23.887], [8.643, 10.453, 21.931], [1.438, 5.366, 16.42], [5.92, 3.455, 22.111], [3.43, 1.706, 23.889], [8.648, 6.964, 21.922], [7.126, 3.633, 18.144], [0.675, 6.958, 22.122], [8.392, 3.454, 19.822], [8.582, 6.807, 15.985], [7.272, 5.253, 20.057], [3.431, 8.697, 23.878], [7.389, 6.955, 23.504], [7.214, 6.991, 18.151], [10.056, 5.21, 22.409], [4.33, 3.889, 18.068], [1.901, 3.254, 17.986], [7.384, 3.46, 23.504], [3.396, 6.936, 21.929], [8.548, 6.92, 19.86], [3.172, 0.017, 19.794], [10.056, 8.705, 22.42], [3.39, 10.459, 21.933], [3.391, 3.446, 21.924], [3.429, 5.193, 23.884], [10.056, 1.708, 22.416], [0.989, 1.708, 23.946], [0.986, 5.208, 23.941], [7.387, 10.457, 23.512], [3.204, 7.03, 19.791], [9.988, 6.906, 18.41], [0.668, 3.458, 22.125], [2.14, 10.453, 23.521], [6.24, 8.703, 23.935], [0.669, 10.455, 22.138], [5.831, 5.209, 18.609], [0.653, 5.242, 18.365], [6.235, 5.206, 23.933], [2.03, 7.337, 17.995], [8.676, 5.214, 23.874], [1.755, 7.45, 15.935], [3.209, 3.413, 19.785], [2.654, 9.046, 14.93], [1.967, 1.788, 20.064], [2.139, 6.949, 23.514], [8.313, 10.44, 19.808], [1.73, 0.053, 18.302], [4.799, 1.707, 22.413], [9.781, 8.724, 20.248], [6.237, 1.712, 23.936], [9.815, 1.785, 20.219], [4.56, 8.687, 20.299], [4.807, 8.701, 22.411], [0.557, 1.717, 18.561], [5.915, 10.456, 22.127], [7.32, 1.662, 19.794], [2.14, 3.454, 23.512], [5.921, 6.952, 22.113], [2.062, 5.262, 19.76], [2.937, 2.66, 10.856], [3.149, 3.702, 16.228], [1.049, 9.47, 13.177], [4.425, 1.804, 13.645], [7.322, 8.099, 11.838], [3.303, 6.684, 14.581], [9.782, 3.664, 18.251], [4.705, 8.697, 14.639], [8.427, 3.707, 16.166], [5.813, 1.601, 17.729], [5.403, 8.352, 12.894], [10.351, 1.926, 16.426], [7.59, 1.722, 16.017], [7.239, 8.661, 20.079], [9.709, 0.02, 18.314], [8.812, 10.285, 16.107], [4.639, 2.534, 15.923], [5.253, 0.023, 14.737], [4.556, 5.157, 20.281], [0.766, 0.761, 10.898], [4.473, 10.174, 18.24]]}, "structure_after_r2SCAN": {"cell_angstrom": [10.5, 10.5, 29.0], "elements": "Si Si Si O Si O Si O O O O Si Si Si Si O O Si O Si Si O O Si O Si O O Si O O Si O Si O Si Si O Si Si Si O O O O O O O O Si O O O O Si O O O O O O O O O O O O O O O O O O Hf Hf O O O O O O O O O Hf O O O O O O O O Hf O O O Hf O Hf O O Hf O Hf Hf Hf O O O Hf O O Hf Hf O O Hf O O Hf Hf O O O Hf Hf O O Hf Hf O Hf O O O O Hf Hf O O Hf O O O Zr Pr Pr Pr O O Zr Pr Pr O O O O O Pr O O O O O", "tags": "101111000111011101011101101001101000010001110000010101001001000001010111211112112111222122212111221211221122222222112222112121111211212112121221111111111111111111111", "positions_angstrom": [[3.313, 5.932, 13.36], [4.583, 10.281, 5.974], [4.416, 6.126, 10.388], [9.428, 9.775, 11.785], [7.342, 7.369, 16.418], [8.274, 4.187, 9.931], [7.96, 3.932, 8.36], [3.571, 0.845, 5.216], [2.392, 4.998, 7.478], [9.65, 5.786, 14.037], [5.701, 6.866, 9.578], [9.52, 7.361, 14.465], [2.43, 1.911, 5.733], [2.41, 1.279, 10.922], [4.523, 3.042, 10.316], [3.073, 0.528, 9.651], [4.439, 0.126, 7.577], [0.252, 4.97, 13.118], [9.932, 1.533, 7.232], [8.665, 5.37, 10.985], [10.068, 10.34, 10.45], [4.089, 6.353, 11.961], [4.771, 2.489, 8.755], [0.791, 2.397, 14.913], [4.776, 4.603, 10.154], [3.667, 1.329, 8.379], [3.108, 6.55, 9.565], [2.744, 3.464, 5.305], [8.448, 7.494, 6.531], [6.634, 5.945, 16.282], [2.873, 0.784, 12.379], [3.612, 7.319, 6.261], [1.718, 5.625, 12.972], [7.721, 10.218, 5.792], [0.664, 5.128, 5.612], [2.115, 6.365, 8.31], [6.062, 6.389, 8.0], [10.689, 3.575, 13.939], [2.249, 4.91, 5.853], [8.604, 1.15, 8.086], [9.87, 1.815, 5.629], [3.879, 4.605, 14.072], [0.143, 8.998, 9.677], [9.018, 6.86, 10.229], [9.361, 3.34, 5.291], [0.924, 1.578, 5.164], [7.606, 2.42, 7.901], [9.434, 7.773, 7.809], [8.337, 8.736, 5.49], [10.096, 7.537, 9.219], [4.711, 6.505, 7.139], [5.337, 2.376, 11.485], [7.852, 10.403, 7.405], [0.542, 7.872, 14.299], [9.651, 4.77, 6.035], [9.295, 4.494, 7.607], [0.691, 6.398, 9.015], [6.132, 10.405, 5.447], [3.072, 6.178, 5.205], [7.536, 5.888, 11.964], [4.128, 8.732, 5.675], [7.008, 7.414, 7.225], [8.808, 6.131, 5.7], [6.715, 4.896, 7.989], [2.352, 7.602, 7.271], [2.361, 2.624, 15.07], [8.712, 0.802, 5.049], [0.205, 1.023, 14.293], [2.51, 1.845, 7.36], [9.032, 0.725, 9.572], [8.48, 8.328, 13.781], [10.059, 4.854, 11.666], [8.999, 2.338, 23.767], [0.892, 9.417, 18.479], [6.097, 9.292, 18.528], [6.478, 8.664, 16.0], [7.474, 10.69, 17.884], [8.969, 4.089, 21.812], [4.965, 7.554, 18.246], [4.797, 2.385, 20.002], [1.314, 9.324, 23.84], [0.558, 9.32, 16.444], [2.362, 9.327, 19.954], [10.134, 5.798, 20.178], [5.123, 5.827, 22.296], [9.002, 9.331, 23.776], [8.966, 11.078, 21.82], [1.605, 5.897, 16.33], [6.243, 4.08, 22.0], [3.753, 2.331, 23.778], [8.972, 7.589, 21.811], [7.417, 4.239, 18.062], [0.999, 7.583, 22.011], [8.694, 4.067, 19.723], [8.914, 7.192, 15.978], [7.584, 5.871, 19.961], [3.754, 9.322, 23.767], [7.713, 7.58, 23.393], [7.505, 7.577, 18.051], [10.379, 5.835, 22.298], [4.615, 4.492, 17.95], [2.177, 3.836, 17.905], [7.707, 4.084, 23.393], [3.72, 7.56, 21.818], [8.843, 7.534, 19.759], [3.482, 0.626, 19.68], [10.379, 9.33, 22.309], [3.713, 11.084, 21.822], [3.714, 4.071, 21.813], [3.752, 5.818, 23.773], [10.379, 2.332, 22.305], [1.312, 2.333, 23.835], [1.309, 5.832, 23.83], [7.71, 11.082, 23.401], [3.508, 7.637, 19.678], [10.289, 7.516, 18.334], [0.991, 4.082, 22.014], [2.464, 11.078, 23.41], [6.563, 9.328, 23.824], [0.992, 11.08, 22.027], [6.126, 5.803, 18.51], [0.929, 5.834, 18.305], [6.558, 5.831, 23.822], [2.326, 7.904, 17.878], [8.999, 5.839, 23.763], [1.954, 7.945, 15.849], [3.516, 4.015, 19.685], [2.892, 9.494, 14.839], [2.279, 2.386, 19.966], [2.462, 7.574, 23.403], [8.619, 11.039, 19.719], [2.029, 0.656, 18.19], [5.122, 2.332, 22.302], [10.098, 9.348, 20.142], [6.56, 2.337, 23.826], [10.131, 2.398, 20.119], [4.872, 9.3, 20.19], [5.13, 9.326, 22.3], [0.848, 2.3, 18.472], [6.238, 11.081, 22.016], [7.646, 2.27, 19.708], [2.463, 4.078, 23.401], [6.245, 7.576, 22.002], [2.379, 5.864, 19.66], [2.866, 2.828, 10.67], [3.39, 4.175, 16.167], [1.161, 9.887, 13.182], [4.463, 2.171, 13.643], [7.406, 8.205, 11.81], [3.438, 7.102, 14.47], [10.062, 4.263, 18.142], [4.938, 9.135, 14.548], [8.736, 4.272, 16.095], [6.129, 2.21, 17.679], [5.477, 8.699, 12.772], [10.574, 2.467, 16.363], [7.804, 2.303, 15.932], [7.546, 9.258, 19.98], [10.004, 0.607, 18.215], [9.018, 10.881, 16.068], [4.795, 2.935, 15.895], [5.515, 0.436, 14.568], [4.872, 5.765, 20.17], [0.83, 0.802, 10.886], [4.776, 10.782, 18.141]]}, "notes_on_the_results": {"known_limit": "Where our DFT code holds a lanthanide's 4f shell in the core, it uses pslibrary's PAW files with an added f projector. That projector was set by agreement with VASP, so a repeat in VASP isn't wholly independent. "}, "run_times": ["melt and quench of 2 cells with the learned potential PET-MAD, 64 runs (165 atoms): 2,134 to 5,197 s each on 4 vCPUs (AMD EPYC, Intel Xeon).", "r²SCAN relaxation in our DFT code, 128 runs (165 atoms): 143 to 984 s each on 16 vCPUs (AMD EPYC, Intel Xeon).", "HSE06 single point in our DFT code, 4 runs (165 atoms): 661 to 1,002 s each on 16 vCPUs (AMD EPYC, Intel Xeon)."]}